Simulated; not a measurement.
{"formula": "Sc2Co3Si4", "space_group": "Cmce", "property": "plasma frequency and Fermi velocity", "method": {"name": "r²SCAN", "program": "The DFT code and BoltzTraP2 26.3.1", "known_error": "In our tests on 28 metals, its plasma frequencies missed the measured ones by 13% in the median and were mostly too high, most of all in the magnets Fe and FeSn, at 1.7 and 2.6 times the measured."}, "notes": ["BoltzTraP2 interpolated the bands from 2680 irreducible k-points. The sums over the Fermi surface are at 300 K, without spin–orbit coupling. The plasma frequency is Drude's, unscreened. All electrons are taken to have one mean free path λ, which isn't calculated. Correlations that make electrons heavier are left out.", "The remaining notes are on the crystal's structure and ground state.", "r²SCAN puts the magnetic metals Cr, Fe and Co too low in energy beside many of their compounds, so one that has been made can seem unstable, most of all where that element is among its competing phases."], "values": {"plasma_frequency_eV": 3.02, "rms_fermi_velocity_1e5_m_per_s": 3.18, "resistivity_times_mean_free_path_1e-16_ohm_m2": 19.2, "lowest_plasma_frequency_eV": 2.66, "highest_plasma_frequency_eV": 3.42, "resistivity_times_mean_free_path_along_best_axis_1e-16_ohm_m2": 15.6, "resistivity_times_mean_free_path_along_worst_axis_1e-16_ohm_m2": 25.3}, "structure": {"cell": {"a": 5.165, "b": 13.651, "c": 6.73}, "sites": [["Sc", "8f", 0, 0.1077, 0.3995], ["Co", "4a", 0, 0, 0], ["Co", "8e", 0.25, 0.267, 0.25], ["Si", "8e", 0.25, 0.4351, 0.25], ["Si", "8f", 0, 0.1798, 0.0188]], "relaxed_in": "r²SCAN", "starting_structure": "a calculated one from the Alexandria database"}, "ground_state": {"method": "r²SCAN", "program": "dft", "energy_above_hull_meV_per_atom": 44, "magnetic_order": "none"}, "notes_on_the_results": {"notes": ["The plasma frequency is 3.42 eV along c, 2.93 along b and 2.66 along a, with a root mean square of 3.02. On their own k-mesh, these sums have 0.45 states per eV and atom at the Fermi level.", "The resistivity times λ is 15.6 × 10⁻¹⁶ Ω m² along c, 19.1 along a and 25.3 along b, with a harmonic mean of 19.2."]}, "run_times": {"this_property": ["r²SCAN single point with band energies, 12 runs (18 atoms, 192 k-points): from 13 s (bands at 70 k-points) to 52 s (bands at 893 k-points) on 16 vCPUs (AMD EPYC), summing to 5.9 min.", "BoltzTraP2, band interpolation and Boltzmann transport, 5 runs (18 atoms): from 3 s (8 bands, 70 irreducible k-points) to 48 s (9 bands, 2,680 irreducible k-points) on 4 vCPUs (AMD EPYC), summing to 68 s.", "Together these used 99 vCPU-minutes."]}}